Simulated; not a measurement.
{"formula": "Mg2Ag3Zn", "space_group": "Cmmm", "property": "optical response and colour of a metal", "method": {"name": "r²SCAN", "program": "dft", "known_error": "In our tests on 21 metals, its reflectance near 633 nm missed the measured one by 4 percentage points in the median, but by 19 to 28 in copper, TiN and AuAl₂, and in an earlier test by 38 in VN."}, "notes": ["The spectrum is that of independent particles, without local fields or spin–orbit coupling. The free electrons' damping isn't calculated, but taken as 0.1 eV. The transitions between bands are smeared by 0.1 eV, and their lifetimes, which would smooth peaks and dips, are left out.", "A reflectance is a flat surface's at normal incidence, and the colour is that of its mirror reflection in daylight. They and ε are means over polarisations. The film is free-standing and has that mean ε, and the sunlight is AM1.5G. The sphere is far smaller than the wavelength, and a value for a range is a mean over photon energy. The dip is the lowest clear local minimum from 390 to 750 nm, and its place is only rough.", "r²SCAN puts the filled d bands of Ag too high, so any transitions from them begin too low, in a true metal by some tenths of an eV.", "The lowest plasmon is taken as the first energy at which ε₁ rises through zero with an ε₂ under 2, or under 5 if that zero is sharp. The strongest peak of energy loss can lie far higher. Over 8 eV ε₁ often grazes zero, so the plasmon can be many eV wide, and another zero could have counted. Its energy hasn't been tested against measurement."], "values": {"unscreened_plasma_energy_of_free_electrons_eV": 7.65, "least_unscreened_plasma_energy_over_polarisations_eV": 7.37, "polarisation_of_plasmon_and_onset": "none, as they are those of the mean ε", "lowest_plasmon_eV": 8.04, "interband_onset_eV": null, "reflectance_percent": {"450 nm": 74, "550 nm": 58, "633 nm": 63, "650 nm": 69}, "permittivity_at_633_nm": {"ε1": -7.0, "ε2": 8.4}, "dip_in_reflectance": {"wavelength_nm": 590, "reflectance_percent": 53}, "interband_ε2": {"0.5 eV": 85, "0.75 eV": 32, "1 eV": 12, "1.25 eV": 5.6, "1.5 eV": 4.2, "2 eV": 8.7, "3 eV": 7.2, "5 eV": 2.3}, "plasmonic_quality_−ε1/ε2_at_633_nm": 0.83, "colour_CIELAB": {"L*": 81, "a*": 3, "b*": -12, "C*": 13}, "sunlight_absorbed_by_an_opaque_piece_percent": 20, "daylight_through_a_10_nm_film_percent": 27, "width_of_hyperbolic_range_eV": 0.0, "absorption_of_a_small_sphere_in_water_um2_per_um3": {"400 to 700 nm": 16, "700 to 1350 nm": 1.8}, "mean_interband_ε2_from_800_to_2500_nm": 21}, "structure": {"cell": {"a": 4.609, "b": 13.832, "c": 6.441}, "sites": [["Mg", "2a", 0, 0, 0], ["Mg", "2d", 0, 0, 0.5], ["Mg", "4i", 0, 0.3351, 0], ["Ag", "4l", 0, 0.5, 0.2549], ["Ag", "8n", 0, 0.1732, 0.2663], ["Zn", "4j", 0, 0.34, 0.5]], "relaxed_in": "r²SCAN", "starting_structure": "a calculated one from the Alexandria database"}, "ground_state": {"method": "r²SCAN", "program": "dft", "energy_above_hull_meV_per_atom": 7, "magnetic_order": "none"}, "notes_on_the_results": {"notes": ["The free electrons' plasma energy is 7.65 eV (8.1 along a, 7.4 along b and 7.4 along c). With the transitions between bands, the lowest plasmon lies at 8.04 eV, where the mean ε₁ rises through zero and ε₂, with the free electrons' part, is 1.6. By axis, the lowest plasmons are: none under 8 eV along a, none under 8 eV along b and 7.93 eV along c.", "Up to 8 eV, the mean ε₂ of the transitions between bands has a local peak of 19 at 2.4 eV. It is already over 1 at 0.3 eV, the lowest energy that is looked at, so no onset is given. A clear window, in which it stays under 1 just above the plasmon, is looked for only where the plasmon lies under 5 eV.", "At 633 nm, depending on the polarisation, it reflects 65% along a, 59% along b and 64% along c, a contrast of 6 points.", "Between 0.5 and 5 eV, a small sphere of it in water absorbs with its most prominent peak at 4.71 eV, where its cross-section for each volume is 205 μm² per μm³ and ε is −3.1 + 2.3i. The sphere's plasmon needs ε₁ near −3.5 and a small ε₂."]}, "run_times": {"this_property": ["r²SCAN single point with independent-particle optics (12 atoms, 320 k-points, 80-point k-mesh for the optics, 153 bands, k·p interpolation between the k-points): 2.7 min on 4 vCPUs (Intel Xeon)."]}}